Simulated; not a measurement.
{"formula": "YNi", "space_group": "Pnma", "property": "phonon-limited electrical resistivity", "method": {"name": "Harmonic phonons and their coupling to the electrons by linear response in r²SCAN, without spin–orbit coupling, and then the Boltzmann equation, whose result our own script scales to the converged plasma energy", "program": "dft", "known_error": "In our tests it gave 0.35 to 1.6 times the measured resistivities of 37 compounds, and typically 0.85 times."}, "notes": ["The mesh of phonons stands for a supercell 12 Å wide. The electrons' smearing of 0.4 eV, with which the phonons were calculated, can hide a weak charge-density wave. For the sums over the Fermi surface, the phonons and their coupling were interpolated onto a much denser mesh.", "The resistivity that is given without an axis is the inverse of the conductivity's mean over directions, the mean free path is a mean too, and the plasma energy a root mean square.", "In our tests on 20 superconductors, λ in r²SCAN was typically 1.5 times the value inferred from experiment."], "caution": "Some of these results are doubtful; see the notes after them.", "structure": {"cell": {"a": 7.184, "b": 4.072, "c": 5.493}, "sites": [["Y", "4c", 0.1803, 0.25, 0.1322], ["Ni", "4c", 0.035, 0.25, 0.6182]], "relaxed_in": "r²SCAN", "starting_structure": "a measured one from the Crystallography Open Database"}, "values": {"resistivity_300K_microohm_cm": 35, "resistivity_by_axis_300K_microohm_cm": {"a": 29, "b": 28, "c": 59}, "resistivity_rise_300K_percent_per_K": 0.35, "resistivity_77K_microohm_cm": 6.4, "resistivity_of_8nm_wire_along_best_of_three_axes_300K_microohm_cm": 40, "current_weighted_mean_free_path_300K_nm": 4.8, "drude_lifetime_300K_fs": 11, "electronic_thermal_conductivity_by_wiedemann_franz_300K_W_per_m_K": 21, "plasma_energy_eV": 3.6, "plasma_energy_by_axis_eV": {"a": 3.8, "b": 4.0, "c": 2.7}, "root_mean_square_fermi_speed_1e6_m_per_s": 0.38, "states_of_both_spins_at_fermi_level_per_eV_per_atom": 0.69, "electron_phonon_coupling_lambda": 0.37, "transport_electron_phonon_coupling": 0.38, "phonon_energy_below_which_half_of_the_transport_coupling_lies_meV": 14, "phonon_energy_below_which_half_of_the_resistivity_at_77K_lies_meV": 12}, "ground_state": {"method": "r²SCAN", "program": "dft", "energy_above_hull_meV_per_atom": 0, "magnetic_order": "none"}, "notes_on_the_results": {"notes": ["In μΩ cm, the resistivity is 1207 times the transport coupling, λ_tr, over the square of the plasma energy in eV, times 0.97 for how fully 300 K excites the phonons, and times 0.99 for the rest: the current favours the states that scatter least, and the bands change within kT of the Fermi level. The rise with temperature and the value at 77 K are by Ziman's formula, which at 77 K lay 10 to 80% above the full Boltzmann equation in our tests.", "The wire is a square one along a, the best of three directions at right angles, whose walls scatter every electron diffusely. Wires in other directions may differ: in our two tests on cubic metals, they gave up to 7% more in NiAl, and about twice as much in ReO₃.", "The mean free path isn't scaled to the converged plasma energy, and its convergence with the mesh for the Fermi surface wasn't checked. With an eighth of the points on the mesh for the Fermi surface, the resistivity comes out within 1%, and the wire's differs by under 1%. The full mesh's density of states is within 3% of the converged one. The phonons' own mesh wasn't refined. At q = (0, 0.5, 0), q = (0, 0.5, 0.5), q = (0.5, 0, 0), q = (0.5, 0, 0.5), q = (0.5, 0.5, 0) and q = (0.5, 0.5, 0.5) in the reciprocal axes of the cell that is given, where a distortion would double the primitive cell, the phonons are merely interpolated, so an instability there could be missed."]}, "run_times": {"this_property": ["r²SCAN single point, 2 runs (8 atoms): 8 s (72 k-points) and 22 s (540 k-points) on 4 vCPUs (AMD EPYC).", "r²SCAN relaxation (8 atoms, 240 k-points, 2 steps): 7 s on 16 vCPUs (AMD EPYC).", "r²SCAN DFPT electron–phonon coupling with its ground state, Boltzmann resistivity and Eliashberg equations (8 atoms, 324 k-points, 12-point q-mesh, 6,144-point fine k- and q-mesh): 13 min on 60 vCPUs (Intel Xeon).", "Together these used 13 vCPU-hours."]}}